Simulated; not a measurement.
{"film": "amorphous SnO₂", "defect": "a proton", "series": "Protons in whole cells of amorphous oxides, from film to film", "method": "Plane-wave PAW DFT in our DFT code, at the one k-point (¼, ¼, ¼) and at the film's own fixed lattice. r²SCAN found the structures, with the middle of a smooth cutoff at 330 eV in the searches and then at 540 eV. HSE06, DD-PBE0 and HISS are single points at those structures, at 510 eV. DD-PBE0 has 1/ε∞ = 0.259 of exact exchange, by the film's calculated ε∞, and HISS is a double range-separated hybrid. An even number of electrons was relaxed without spin, and then tested for a lower magnetic state in r²SCAN, but not in the hybrids. \"HSE06, relaxed\" has each structure converged again in HSE06. The search alone was at the k-point (½, ½, ½). A site is named by the metals about its O in the perfect film. The proton was relaxed from three starts on every O, and from more on the lower ones, with no anneal of the film. The hydride was relaxed in holes throughout the cell, and again about the lowest. A minimum or a hop wasn't kept if its atoms that move over 0.5 Å are 20 or more, and form a chain across the cell, and so join their own images. A glass can relax for good when it's disturbed. So at low or limiting minima the defect was undone and the film relaxed, and any gain of over 0.05 eV was added back there, and at each minimum that is nearer to that film than to the first. That test can miss a gain, so a low site may still owe some of its depth to one. It can also find a gain that a form hadn't taken, which puts that form too high. At −1, H was also searched throughout the cell as a hydroxyl beside two electrons that metals trap, mostly by drawing two metals together as the O between them made way, or by making room for a lone pair on any Sn, Sb or Ge. That search was at (¼, ¼, ¼), and passed over any form whose undoing left the glass itself lower. Each such form has its own correction for images. It had no hops, so how fast it arises is unknown. The table's energies are r²SCAN single points at 540 eV on the search's structures. An O's lowest minimum may also be one that the search for hops came upon, and the low sites were searched hardest. The cell's lowest were relaxed again at 540 eV. A formation energy has the Fermi level at the same method's conduction edge, with the atoms at rest, counts O from ½O₂ and H from ½H₂, and has Kumagai and Oba's correction for a charge's images, as the mean over the cell's converged structures at that charge. The level is the Fermi level at which the lowest forms that were found at the two charges tie, wherever they lie in the cell. It's counted from that edge, so one in the gap is negative. Lengths, charges and harmonic wavenumbers are r²SCAN's. A metal counts as bonded to O and to H within 2.6 and 2.35 Å for Sn. A bond to O is broken or made if it passes that by 0.15 Å on both sides.", "film's_making": "The film is modelled by 6 cubic and periodic cells of 156 atoms, with no surface and no hydrogen of their own. They're fully oxidised (Sn at +4), so no cation dopes them, and they have no carriers. A learned potential cooled each from a melt, at 30 K/ps from 1,900 to 700 K, at no pressure. r²SCAN relaxed the cells to zero pressure, though a cube keeps a shear stress, mostly of 1 to 2 GPa, and aged them: it put a vacancy (neutral, and +2) or a proton at each O, or a hydride beside each metal atom, relaxed, undid that and relaxed again, and kept forms that were over 0.04 eV lower with no O–O or metal–metal bond. A wider search can still find lower ones. A sputtered or ALD film isn't made so, and its structure may differ.", "known_errors": "The following tests are of the same methods in amorphous In–Ga–Zn oxides, and not in this film. In six cells of different compositions, r²SCAN's search for the proton went on with more starts at every O and about 70% more hops, which lowered the lowest site in one, by 0.06 eV. An anneal by a learned potential, of 32 ps at up to 900 K, then led to a deeper site in two, by 0.12 and 0.18 eV (9 and 15% of the long-range barrier), or in all six, by up to 0.5, if changes that span the cell count. None of those cells was of lowered density. Some of a site's depth in a hybrid may be a gain of the film's that r²SCAN lacks. The remaining tests were of defects at single sites in such films. Forms in five compositions were relaxed again in cells eight times as large, in r²SCAN at the lower cutoff and with no new search. Some bare vacancies then gave their electrons to the band, and fell by 0.4 to 1.5 eV (30% of r²SCAN's gap or more), so the small cell can hold forms that a film wouldn't. They were all three neutral ones whose filled level lay within 0.3 eV of the conduction edge, three of 13 from there to 0.7, and seven of nine at +1 within 0.6, but none of 13 deeper forms. With electrons kept at the defect, 39 levels moved by 0.05 eV (root mean square; 4% of that gap), and 81 formation energies by 0.06, but 20 others, in which more than five atoms move over 0.5 Å, by 0.18 (15%). At the same structures, 16 r²SCAN levels differed in VASP by 0.04 eV, and 40 formation energies by 0.07 (root mean squares; 3 and 5% of the gap). From each method's conduction edge, 29 levels lay on average 0.57 eV higher in r²SCAN than in the RPA with G₀W₀'s edge, and 0.40 higher in HSE06 (19 and 14% of G₀W₀'s gap). DD-PBE0's and HISS's differed from the RPA's by 2 and 5% of it (root mean squares), though their gaps are 17% wider. Those tests were made before the hydroxyl was searched at −1. With about twice the starts its energy stayed within 0.05 eV at 17 of 24 sites, fell at six, by up to 0.3 eV (about 25% of r²SCAN's gap), and rose at one, by 0.4. A site then also starts from the whole cell's other minima, which lowered about one in eight, by a median of 0.3 eV and up to 1.2. Others may be missed by as much. In cells eight times as large, 20 forms with two electrons trapped beside one H were relaxed again too. Five of the nine whose filled level lay over r²SCAN's conduction edge or within 0.3 eV of it gave them to the band, but none of 11 deeper ones. With their electrons kept, their levels moved by 0.05 eV (root mean square; 3% of r²SCAN's gap). With the hydroxyl, 13 r²SCAN levels differed in VASP by 0.02 eV (2% of the gap), and 11 lay on average 0.57 eV over the RPA's, HSE06's 0.36 over, DD-PBE0's 0.04 under and HISS's 0.06 over (19, 12, 1 and 2% of G₀W₀'s gap). The correction for images puts its whole charge at the H, which by a model of two point charges lowers its level by about 0.02 eV.", "lab_check": "Nothing that this method gives for defects in this film has been checked against measurements. Against six measured amorphous oxides with Sn or Mg, HSE06's gaps were on average 31% too narrow, and HISS's and DD-PBE0's 12 and 15% off (root mean squares). What follows is of the same method in oxides of In, Ga and Zn alone. We found no measured thermodynamic level or formation energy of this defect in an amorphous film, so those and their trends with composition are unchecked. r²SCAN and HSE06 make H a shallow donor in crystalline ZnO, In₂O₃ and β-Ga₂O₃, as H or muonium is observed to be, while DD-PBE0 and HISS put its (+1/−1) level 0.3 eV under β-Ga₂O₃'s conduction edge. In dense amorphous InGaZnO₄ each method makes the lowest H⁺ stabler than the lowest H⁻ up to the conduction edge, in all eight cells, and in HSE06 no neutral atom was stable at any of 58 sites, as measured carriers and muons imply. A hydroxyl beside two trapped electrons, which was searched after that check, is stabler than the cell's lowest H⁺ at the edge in one of them in DD-PBE0 and HISS, and in none in r²SCAN or HSE06. With no bar set, H⁻'s filled level there (at the 50 or so sites where it stood out from the valence band) was on average 27% shallower in HSE06 than a measured state that grows with H but may be OH's, and 3 to 6% deeper in HISS and DD-PBE0. Five of hydrogen's harmonic wavenumbers in crystalline ZnO and In₂O₃ were 5.3% from measured ones in r²SCAN (root mean square, with the stretches' anharmonicity taken out), which just misses our bar of 5%. HSE06's gap of amorphous InGaZnO₄ is 21% under measured ones, and DD-PBE0's and HISS's are 8 to 9% over.", "cell": {"name": "cell 5", "atoms": "Sn52 O104", "side_Å": 12.57, "film's_density_g/cm³": 6.41, "defects_per_cm³": "5e+20"}, "table_in_r²SCAN": {"columns": "the O and its metals; and at its lowest minimum, H's distances to that O and to the next in Å, the furthest move of an atom of the film in Å, and the energy. Energies are in eV, over the table's lowest.", "rows": ["52 Sn2 1.003 1.71 0.2 0.09", "53 Sn3 1.006 1.73 0.8 1.16", "54 Sn3 0.988 1.90 0.3 0.94", "55 Sn3 1.026 1.51 0.7 0.88", "56 Sn3 0.999 1.65 0.6 0.26", "58 Sn3 0.997 1.77 0.3 1.00", "59 Sn3 1.051 1.41 0.2 0.25", "60 Sn3 0.993 1.76 0.2 0.95", "61 Sn3 0.989 2.13 0.2 1.08", "63 Sn2 1.028 1.59 0.3 0.17", "64 Sn3 0.980 2.20 0.4 1.25", "65 Sn2 1.021 1.58 1.2 0.68", "66 Sn2 0.991 1.74 1.3 0.25", "67 Sn3 1.007 1.62 0.7 0.43", "68 Sn3 1.019 1.58 0.4 0.67", "69 Sn3 0.991 1.83 0.3 1.06", "70 Sn3 0.979 1.87 0.4 1.06", "71 Sn3 1.049 1.45 0.8 0.93", "72 Sn3 0.990 1.80 0.2 1.14", "73 Sn4 0.987 1.98 0.5 1.18", "74 Sn3 0.975 2.22 1.8 0.51", "75 Sn3 0.974 2.10 1.2 0.59", "76 Sn3 1.029 1.61 0.3 1.30", "77 Sn3 0.983 1.92 0.3 1.44", "78 Sn3 0.979 2.12 0.3 1.09", "79 Sn3 0.987 1.85 0.9 1.02", "81 Sn3 0.987 1.82 1.0 0.88", "82 Sn3 1.005 1.84 0.3 1.31", "83 Sn3 0.981 2.25 0.2 1.15", "84 Sn3 1.018 1.53 0.5 1.58", "85 Sn2 0.998 1.68 0.3 0.12", "86 Sn3 0.988 2.07 0.4 1.31", "87 Sn3 0.981 1.90 0.2 0.40", "88 Sn3 1.011 1.65 0.2 0.63", "89 Sn3 0.981 2.15 0.3 1.98", "90 Sn3 0.976 2.43 0.2 1.62", "92 Sn3 1.027 1.49 0.7 0.73", "93 Sn3 0.970 1.96 0.8 1.03", "94 Sn3 1.001 1.68 0.2 1.64", "95 Sn3 1.053 1.49 0.5 0.87", "96 Sn3 1.048 1.42 1.8 0.20", "97 Sn3 1.003 1.68 0.2 1.09", "98 Sn3 1.039 1.42 1.6 0.15", "99 Sn3 1.043 1.50 0.3 1.47", "100 Sn3 0.986 1.84 0.7 1.25", "101 Sn3 1.021 1.66 0.3 0.52", "102 Sn3 0.976 2.13 0.2 1.39", "103 Sn3 1.095 1.32 0.3 0.62", "104 Sn3 1.057 1.44 0.5 0.26", "105 Sn3 0.979 2.06 0.2 0.84", "106 Sn4 0.978 1.93 0.4 1.69", "108 Sn2 1.011 1.71 0.7 0.37", "109 Sn3 0.976 2.04 0.2 0.79", "110 Sn2 0.978 2.03 0.7 1.02", "111 Sn3 0.978 1.95 1.0 0.89", "113 Sn2 0.977 2.01 0.6 0.55", "114 Sn3 0.988 1.79 0.2 1.44", "115 Sn4 0.996 1.54 0.9 0.36", "116 Sn2 1.016 1.57 1.6 0.00", "117 Sn3 1.001 1.63 0.2 1.39", "118 Sn3 0.978 2.13 0.2 1.09", "119 Sn3 1.064 1.36 0.2 0.77", "120 Sn4 0.973 2.31 1.2 1.06", "121 Sn3 1.037 1.54 0.3 1.23", "122 Sn3 1.076 1.39 0.7 1.19", "123 Sn3 0.995 1.79 0.3 1.24", "125 Sn3 0.982 2.00 0.2 0.90", "126 Sn2 1.000 1.75 0.7 0.21", "128 Sn3 0.984 2.15 0.4 1.51", "129 Sn3 1.001 1.72 1.8 0.54", "131 Sn3 1.013 1.53 0.8 1.10", "132 Sn3 0.989 1.99 0.2 1.03", "133 Sn3 0.984 1.77 0.3 0.80", "134 Sn2 1.014 1.66 1.2 0.53", "135 Sn4 0.993 1.95 0.5 1.46", "136 Sn3 0.976 2.17 0.2 0.37", "137 Sn2 0.999 1.57 0.2 0.66", "138 Sn3 0.983 1.93 1.0 0.30", "139 Sn3 1.012 1.53 0.5 0.85", "140 Sn2 0.980 2.04 0.3 0.26", "141 Sn3 0.995 1.80 0.3 0.56", "142 Sn3 0.991 1.65 0.1 0.98", "143 Sn2 0.984 1.92 0.1 0.24", "144 Sn2 1.015 1.66 0.4 0.38", "145 Sn3 0.971 2.39 0.7 0.78", "146 Sn3 1.008 1.59 0.7 0.45", "147 Sn3 0.978 2.18 0.5 0.73", "148 Sn3 0.969 2.22 1.0 1.24", "149 Sn2 1.033 1.46 0.2 0.58", "150 Sn3 0.984 1.87 0.8 1.23", "151 Sn3 0.998 1.69 0.7 0.61", "152 Sn3 0.973 2.00 0.6 0.72", "153 Sn4 0.996 1.70 1.0 0.94", "154 Sn3 0.983 2.00 1.1 0.54", "155 Sn2 1.010 1.62 0.4 0.38"], "mean_eV": 0.85, "standard_deviation_eV": 0.43, "mean_by_metals_eV": {"Sn2": "0.38 at 17 sites", "Sn3": "0.93 at 72 sites", "Sn4": "1.12 at 6 sites"}}, "O_on_which_no_minimum_was_kept": {"Sn3": 8, "Sn4": 1}, "cell's_gap_eV": {"r²SCAN": 1.01, "HSE06": 2.04, "DD-PBE0": 2.82, "HISS": 3.04, "HSE06, relaxed": 2.14}, "lowest_at_charge_+1": [{"site": "O 116 (Sn2)", "its_metals_in_the_perfect_film_(and_how_many_O_each_has)": "Sn at 1.97 Å (5 O), Sn at 2.02 Å (6 O)", "hydrogen_is": "a hydroxyl", "hydrogen": [{"nearest_O_Å": 1.014, "next_O_Å": 1.58, "between_those_O_Å": 2.59, "nearest_O's_metals": "Sn at 2.03 Å (6 O), Sn at 2.06 Å (5 O)", "Bader_charge_e": 0.64}], "H's_wavenumbers_cm⁻¹": [2748, 1304, 927], "film's_change": {"furthest_move": "O by 1.58 Å", "move_over_0.5_Å": "9 O and 3 Sn", "bonds_broken": "6 Sn–O", "bonds_made": "3 Sn–O"}, "atoms_within_3.5_Å_xyz": "H 0.00 0.00 0.00; O 0.89 -0.15 -0.45; O -1.32 0.38 0.78; O -0.54 -2.24 -0.58; Sn 1.57 -2.00 0.08; O -0.99 1.38 -1.99; Sn 1.84 1.61 -0.94; Sn -2.42 0.94 -0.76; O 0.45 2.80 0.00; O 1.47 -1.26 2.13; Sn -0.96 2.17 1.70; O 2.79 1.31 0.76; O 0.35 1.31 2.93; Sn 2.22 0.64 2.50", "formation_energy_eV": {"r²SCAN": -1.83, "HSE06": -1.69, "DD-PBE0": -1.34, "HISS": -1.23, "HSE06, relaxed": -1.61}}, {"site": "O 116 (Sn2)", "its_metals_in_the_perfect_film_(and_how_many_O_each_has)": "Sn at 1.97 Å (5 O), Sn at 2.02 Å (6 O)", "hydrogen_is": "a hydroxyl", "hydrogen": [{"nearest_O_Å": 0.983, "next_O_Å": 1.77, "between_those_O_Å": 2.64, "nearest_O's_metals": "Sn at 2.04 Å (6 O), Sn at 2.05 Å (5 O)", "Bader_charge_e": 0.64}], "H's_wavenumbers_cm⁻¹": [3388, 1082, 730], "film's_change": {"furthest_move": "O by 1.50 Å", "move_over_0.5_Å": "8 O and 3 Sn", "bonds_broken": "6 Sn–O", "bonds_made": "3 Sn–O"}, "atoms_within_3.5_Å_xyz": "H 0.00 0.00 0.00; O 0.83 0.00 0.53; O -1.15 1.00 -0.91; O -0.71 -2.09 0.50; Sn 1.73 1.81 0.17; Sn 1.38 -1.86 1.16; O 1.25 1.51 -1.79; O -1.66 0.51 2.02; Sn -2.58 1.07 0.40; O 1.51 -2.40 -0.92; O 0.26 2.91 1.03; Sn -0.72 1.56 -2.74; O -0.80 -1.77 -2.73; Sn -0.30 -3.15 -1.37", "formation_energy_eV": {"r²SCAN": -1.79, "HSE06": -1.69, "DD-PBE0": -1.35, "HISS": -1.3, "HSE06, relaxed": -1.6}}, {"site": "O 52 (Sn2)", "its_metals_in_the_perfect_film_(and_how_many_O_each_has)": "Sn at 1.94 Å (6 O), Sn at 2.04 Å (6 O)", "hydrogen_is": "a hydroxyl", "hydrogen": [{"nearest_O_Å": 1.003, "next_O_Å": 1.71, "between_those_O_Å": 2.69, "nearest_O's_metals": "Sn at 2.03 Å (6 O), Sn at 2.23 Å (6 O)", "Bader_charge_e": 0.65}], "H's_wavenumbers_cm⁻¹": [3001, 1097, 895], "film's_change": {"furthest_move": "O by 0.23 Å"}, "atoms_within_3.5_Å_xyz": "H 0.00 0.00 0.00; O -0.26 -0.74 0.62; O -0.02 1.31 -1.10; Sn -0.80 -2.45 -0.34; O -0.51 2.45 1.28; O 2.11 1.69 0.98; Sn 1.04 -1.73 2.13; Sn 1.90 2.01 -1.07; O 1.41 -2.09 -1.60; Sn -1.49 2.60 -0.60; O 2.71 -1.12 1.04; O -1.72 -2.07 -2.04; O 3.04 0.40 -1.49; O 1.53 -0.01 3.05; Sn -1.82 1.50 2.48", "formation_energy_eV": {"r²SCAN": -1.74, "HSE06": -1.67, "DD-PBE0": -1.34, "HISS": -1.4, "HSE06, relaxed": -1.6}}, {"site": "O 98 (Sn3)", "its_metals_in_the_perfect_film_(and_how_many_O_each_has)": "Sn at 2.06 Å (6 O), Sn at 2.06 Å (6 O), Sn at 2.26 Å (7 O)", "hydrogen_is": "a hydroxyl", "hydrogen": [{"nearest_O_Å": 1.039, "next_O_Å": 1.42, "between_those_O_Å": 2.45, "nearest_O's_metals": "Sn at 2.11 Å (6 O), Sn at 2.16 Å (6 O)", "Bader_charge_e": 0.64}], "H's_wavenumbers_cm⁻¹": [2326, 1377, 1030], "film's_change": {"furthest_move": "O by 1.65 Å", "move_over_0.5_Å": "4 O and 2 Sn", "bonds_broken": "3 Sn–O", "bonds_made": "4 Sn–O"}, "atoms_within_3.5_Å_xyz": "H 0.00 0.00 0.00; O 0.80 0.65 -0.10; O -0.94 -1.05 0.13; Sn 0.77 1.85 1.64; O -1.16 1.42 1.89; Sn 1.13 1.26 -2.14; O 1.58 -2.21 -0.38; Sn -1.70 -1.23 -1.79; O -0.66 0.34 -2.67; Sn 1.79 -1.50 1.52; O 0.81 -0.15 2.66; O -2.96 0.52 -0.81; Sn -1.65 -2.09 1.67; O 0.40 2.93 -1.56; O 1.98 -0.47 -2.74; Sn -2.72 1.90 0.86; O 0.21 -2.74 2.12; O 3.39 -0.64 0.38", "formation_energy_eV": {"r²SCAN": -1.68, "HSE06": -1.32, "DD-PBE0": -0.96, "HISS": -0.63, "HSE06, relaxed": -1.3}}], "lowest_H⁻_at_charge_−1,_from_164_starts": [{"hydrogen_is": "H on metal", "hydrogen": [{"nearest_O_Å": 2.359, "its_metals": "Sn at 1.86 Å (5 O), Sn at 1.92 Å (5 O)", "Bader_charge_e": -0.41}], "H's_wavenumbers_cm⁻¹": [1464, 1064, 751], "film's_change": {"furthest_move": "O by 0.75 Å", "move_over_0.5_Å": "1 O", "bonds_broken": "1 Sn–O", "bonds_made": "1 Sn–O"}, "atoms_within_3.5_Å_xyz": "H 0.00 0.00 0.00; Sn 0.82 0.38 -1.62; Sn -1.33 0.95 1.02; O -0.05 2.36 0.12; O -2.32 -0.68 0.13; O 2.07 -1.10 -0.93; O -1.16 -0.52 2.41; O -1.07 0.91 -2.40; O 0.36 -2.56 1.16; O 2.43 1.42 -0.37; O 0.12 -1.40 -2.59; Sn -1.58 -2.36 1.15; O 1.58 1.30 2.41", "formation_energy_eV": {"r²SCAN": 1.02, "HSE06": 0.98, "DD-PBE0": 0.64, "HISS": 0.62, "HSE06, relaxed": 0.93}}, {"hydrogen_is": "H on metal", "hydrogen": [{"nearest_O_Å": 2.342, "its_metals": "Sn at 1.69 Å (4 O)", "Bader_charge_e": -0.3}], "H's_wavenumbers_cm⁻¹": [2015, 690, 559], "film's_change": {"furthest_move": "O by 1.10 Å", "move_over_0.5_Å": "9 O and 5 Sn", "bonds_broken": "7 Sn–O", "bonds_made": "8 Sn–O"}, "atoms_within_3.5_Å_xyz": "H 0.00 0.00 0.00; Sn 1.51 0.41 0.62; O -1.55 1.67 -0.53; O -2.47 -0.67 -0.24; O 2.25 0.75 -1.27; O 1.58 -1.22 1.83; O -0.69 -1.22 -2.36; Sn -2.35 0.84 1.18; O -1.01 0.37 2.60; Sn -2.00 0.34 -2.05; O 1.16 1.83 2.05; O 2.27 -1.92 -1.80", "formation_energy_eV": {"r²SCAN": 1.43, "HSE06": 1.35, "DD-PBE0": 1.01, "HISS": 1.03, "HSE06, relaxed": 1.3}}], "level_(+1/−1)_with_H⁻_alone_at_−1,_from_the_conduction_edge_eV": {"r²SCAN": 1.42, "HSE06": 1.34, "DD-PBE0": 1.0, "HISS": 1.01, "HSE06, relaxed": 1.27}, "methods_agree_on_its_sign": true, "lowest_hydroxyls_beside_two_trapped_electrons_at_charge_−1,_from_286_starts": [{"hydrogen_is": "a hydroxyl", "hydrogen": [{"nearest_O_Å": 1.01, "next_O_Å": 1.57, "between_those_O_Å": 2.57, "nearest_O's_metals": "Sn at 2.05 Å (6 O), Sn at 2.25 Å (6 O)", "Bader_charge_e": 0.64}], "trapped_electrons": {"of_the_highest_filled_level": "Sn with 3 O has 29% (and gains 0.93 e)"}, "H's_wavenumbers_cm⁻¹": [2815, 1239, 935], "film's_change": {"furthest_move": "O by 2.66 Å", "move_over_0.5_Å": "4 O and 3 Sn", "bonds_broken": "4 Sn–O", "bonds_made": "5 Sn–O"}, "atoms_within_3.5_Å_xyz": "H 0.00 0.00 0.00; O -0.80 -0.09 -0.62; O 1.34 0.39 0.73; Sn -0.95 1.98 -1.48; Sn -2.34 -1.26 0.06; O 0.99 2.09 -1.55; Sn 1.87 -2.15 -0.11; Sn 2.46 1.78 -0.27; O -2.38 -0.39 1.94; O -1.07 -2.80 0.83; Sn 1.77 -0.27 2.57; O 1.58 -2.10 1.86; O -2.52 2.12 -0.18; O -0.37 2.51 2.13", "formation_energy_eV": {"r²SCAN": -0.22, "HSE06": -0.22, "DD-PBE0": -0.55, "HISS": -0.41, "HSE06, relaxed": -0.24}, "notes": ["The film doesn't go back once this form is undone, but in r²SCAN stays 1.76 eV over where it began, which could hide a gain of its own."]}, {"hydrogen_is": "a hydroxyl", "hydrogen": [{"nearest_O_Å": 0.97, "next_O_Å": 2.4, "between_those_O_Å": 3.23, "nearest_O's_metals": "Sn at 2.06 Å (6 O), Sn at 2.20 Å (5 O)", "Bader_charge_e": 0.61}], "trapped_electrons": {"of_the_highest_filled_level": "Sn with 5 O has 20% (and gains 0.63 e), Sn with 5 O has 11% (and gains 0.33 e)", "closest_of_those_metals": "Sn–Sn at 3.00 Å, against 3.60 in the perfect film"}, "H's_wavenumbers_cm⁻¹": [3678, 1048, 477], "film's_change": {"furthest_move": "O by 0.88 Å", "move_over_0.5_Å": "1 O and 1 Sn", "bonds_made": "1 Sn–O"}, "atoms_within_3.5_Å_xyz": "H 0.00 0.00 0.00; O 0.39 -0.78 0.43; O 0.28 1.56 -1.80; O 2.13 1.12 0.44; Sn 2.13 -1.36 -0.52; O -2.25 -0.55 1.13; O -0.57 2.39 1.08; Sn -0.60 -1.24 2.33; O -1.55 -1.49 -1.67; O -2.28 1.27 -0.84; Sn -0.93 2.84 -0.89; O -1.09 -2.91 1.09; O 1.29 -2.06 -2.25; Sn 2.25 1.95 -1.50; Sn -2.60 -2.18 -0.06; O 2.89 0.08 -1.89; Sn 1.42 2.81 1.50", "formation_energy_eV": {"r²SCAN": -0.23, "HSE06": -0.32, "DD-PBE0": -0.64, "HISS": -0.54, "HSE06, relaxed": -0.36}, "notes": ["Here, in r²SCAN, the highest filled level lies over the conduction edge or within 0.3 eV of it, so in a larger cell the band may take its electrons."]}, {"hydrogen_is": "a hydroxyl", "hydrogen": [{"nearest_O_Å": 0.995, "next_O_Å": 1.76, "between_those_O_Å": 2.7, "nearest_O's_metals": "Sn at 2.02 Å (4 O), Sn at 2.08 Å (6 O)", "Bader_charge_e": 0.65}], "trapped_electrons": {"of_the_highest_filled_level": "Sn with 4 O has 17% (and gains 0.75 e), Sn with 5 O has 9% (and gains 0.38 e)", "closest_of_those_metals": "Sn–Sn at 2.89 Å, against 3.74 in the perfect film"}, "H's_wavenumbers_cm⁻¹": [3157, 1170, 715], "film's_change": {"furthest_move": "O by 3.04 Å", "move_over_0.5_Å": "3 O and 3 Sn", "bonds_broken": "5 Sn–O", "bonds_made": "3 Sn–O"}, "atoms_within_3.5_Å_xyz": "H 0.00 0.00 0.00; O -0.40 -0.76 0.51; O 0.00 1.28 -1.21; Sn -1.89 -1.46 -0.66; O -2.51 0.58 -0.32; O 1.36 -1.76 -1.56; O 2.33 -0.96 1.03; Sn 0.63 -1.69 2.05; O 1.74 1.88 0.96; O -0.98 2.57 1.13; Sn 1.78 2.17 -1.11; Sn -1.60 2.44 -0.90; O 1.11 0.08 2.99; O 2.98 0.63 -1.59", "formation_energy_eV": {"r²SCAN": 0.04, "HSE06": -0.19, "DD-PBE0": -0.54, "HISS": -0.71, "HSE06, relaxed": -0.24}, "notes": ["The film doesn't go back once this form is undone, but in r²SCAN stays 0.59 eV over where it began, which could hide a gain of its own."]}], "that_level_with_the_lower_of_H⁻_and_a_hydroxyl_beside_two_trapped_electrons_eV": {"r²SCAN": 0.8, "HSE06": 0.69, "DD-PBE0": 0.35, "HISS": 0.34, "HSE06, relaxed": 0.63}, "methods_agree_on_that_one's_sign": true, "note_on_it": "In r²SCAN it rests on a shallow trap, whose electrons the band may take in a larger cell.", "notes": ["The defect was undone at 44 minima of charge +1, and the film gained under 0.05 eV at each."], "run_times": ["rough r²SCAN relaxations of a search, in our DFT code, 158 runs (156 to 157 atoms): 70 to 2,670 s each on 4 vCPUs (AMD EPYC, Intel Xeon).", "r²SCAN single points at the search's sites, with the search for lower states, in our DFT code (157 atoms): 3,062 s on 8 vCPUs (AMD EPYC).", "r²SCAN single points at the search's sites, with the search for lower states, in our DFT code, 3 runs (157 atoms): 83 to 97 s each on one H100.", "r²SCAN relaxation and single point, in our DFT code, 15 runs (156 to 157 atoms): 169 to 733 s each on 8 vCPUs (AMD EPYC, Intel Xeon).", "single points in HSE06, DD-PBE0, HISS, with the search for lower states, in our DFT code, 16 runs (156 to 157 atoms): 37 to 58 s each on one H100.", "HSE06 relaxation and single point, in our DFT code, 11 runs (156 to 157 atoms): 21 to 34 s each on one H100.", "single points in r²SCAN, HSE06, DD-PBE0, HISS, with the search for lower states, in our DFT code (156 atoms): 104 s on one H100.", "single points in HSE06, with the search for lower states, in our DFT code (156 atoms): 41 s on one H100.", "the whole cell's rough r²SCAN force constants, by finite differences, in our DFT code, 6 runs (157 atoms): 3,374 to 3,993 s each on 16 vCPUs (Intel Xeon).", "single points in HSE06, DD-PBE0, HISS, with the search for lower states, in our DFT code, 4 runs (157 atoms): 894 to 1,722 s each on 16 vCPUs (AMD EPYC, Intel Xeon).", "HSE06 relaxation and single point, in our DFT code, 2 runs (157 atoms): 589 to 628 s each on 16 vCPUs (AMD EPYC).", "the whole cell's rough r²SCAN force constants, by finite differences, in our DFT code, 8 runs (157 atoms): 112 to 135 s each on one H100.", "r²SCAN saddle search and single point, in our DFT code, 7 runs (157 atoms): 176 to 842 s each on 8 vCPUs (AMD EPYC, Intel Xeon).", "HSE06 saddle search and single point, in our DFT code, 7 runs (157 atoms): 28 to 50 s each on one H100.", "the molecule H₂ in each method, in our DFT code (2 atoms): 61 s on one H200.", "r²SCAN force constants by finite differences, in our DFT code, 12 runs (157 atoms): 202 to 729 s each on 8 vCPUs (AMD EPYC, Intel Xeon)."]}